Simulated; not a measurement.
{"formula": "MgRu2As2", "space_group": "I4/mmm", "property": "band gap", "method": {"name": "HSE06, without phonons or spin–orbit coupling", "program": "dft", "known_error": "In our tests HSE06 closed several narrow gaps, of up to 0.3 eV, and an optical one of 0.75 eV. A zero can also be false where the real crystal has a lower symmetry."}, "structure": {"cell": {"a": 4.196, "c": 9.645}, "sites": [["Mg", "2a", 0, 0, 0], ["Ru", "4d", 0, 0.5, 0.25], ["As", "4e", 0, 0, 0.3716]], "relaxed_in": "r²SCAN", "starting_structure": "a calculated one from the Alexandria database"}, "values": {"band_gap_eV": 0.0}, "ground_state": {"method": "r²SCAN", "program": "dft", "energy_above_hull_meV_per_atom": 96, "band_gap_eV": 0.0, "magnetic_order": "none"}, "run_times": {"this_property": ["HSE06 single point with band energies (5 atoms, 243 k-points, bands at 7 k-points): 18 s on 16 vCPUs (AMD EPYC)."]}}